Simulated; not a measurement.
{"formula": "Mn3Ta2O8", "space_group": "I4_1/a", "property": "relaxed structure and ground state", "method": {"name": "r²SCAN+U (U = 1.7 eV on Mn)", "program": "dft", "spin_orbit_shift_from": {"band gap": "r²SCAN+U+SOC", "formation energy": "r²SCAN+U+SOC"}, "in_general": "The crystal is relaxed with density functional theory in a plane-wave PAW code, using r²SCAN+U, with spin. That is r²SCAN, a meta-GGA functional, with Dudarev's U of 1.4 eV on Ti, 1 eV on V, 1 eV on Cr, 1.7 eV on Mn, 2.5 eV on Fe, 2.3 eV on Co, 2.4 eV on Ni, 2.7 eV on Mo and 3 eV on W. DFT starts from a learned potential's guess (PET-MAD or PET-OMat) where that lies near the starting structure, and from the starting structure too where the guess goes far. A few collinear magnetic orders are tried wherever a moment survives, and the relaxation keeps the starting symmetry unless such an order, or an order of the orbitals, lowers it. All this is at 0 K, for perfectly ordered crystals, without zero-point energy, spin–orbit coupling or long-range dispersion forces. Each U acts on the metal's d orbitals, made orthogonal to its neighbours' orbitals. Shinagawa et al. fitted the values to oxides' enthalpies and cathodes' voltages (2026, arXiv:2611.35542), and we refitted V's and Fe's to measured enthalpies, since theirs act on other orbitals and are too strong on these. With a U the d electrons can settle in several states. So where a magnetic ion's electrons have a choice of orbitals, or a magnet has little or no gap, the DFT code searches for the lowest state within the cell. Where its orbitals have less symmetry than the crystal, the atoms are free to follow. Bonding puts some charge into orbitals that are formally empty, most often under 0.4 of an electron for each orbital and spin, but up to about 0.75 in those that point at the anions around trivalent or tetravalent Mn or Ni. So a d shell's printed occupations add up to more than its ion's count, by about 0.3 for a divalent ion in an oxide, 1 for a trivalent one, 2 for a tetravalent one, and 2 to 4.5 where it is formally empty.", "caveats": ["The reference energies of O₂, F₂, Cl₂ and each metal with a U, and most values of U, were fitted to measured formation enthalpies, which may have included this crystal's."]}, "values": {"volume_Å3_per_atom": 12.01, "density_g_per_cm3": 6.96, "formation_energy_eV_per_atom": -2.684, "band_gap_eV": 2.91, "least_direct_gap_eV": 2.93, "formation_energy_with_spin_orbit_eV_per_atom": -2.682, "band_gap_with_spin_orbit_eV": 2.88, "magnetic_order": "antiferromagnetic", "net_spin_moment_μB_per_formula_unit": 0.0, "largest_atomic_spin_moment_μB": 4.3}, "structure": {"origin_choice": 2, "cell": {"a": 11.274, "c": 9.83}, "sites": [["Mn", "4a", 0, 0.25, 0.125], ["Mn", "4b", 0, 0.25, 0.625], ["Mn", "16f", 0.1156, 0.0443, 0.4065], ["Ta", "16f", 0.0762, 0.0549, 0.8705], ["O", "16f", 0.0374, 0.3968, 0.0194], ["O", "16f", 0.0504, 0.3785, 0.466], ["O", "16f", 0.062, 0.4472, 0.7534], ["O", "16f", 0.1777, 0.4609, 0.2454]], "relaxed_in": "r²SCAN+U (U = 1.7 eV on Mn)", "starting_structure": "a measured one from the Crystallography Open Database", "before_relaxation": {"space_group": "I4_1/a", "origin_choice": 2, "cell": {"a": 11.213, "c": 9.772}, "sites": [["Mn", "4a", 0, 0.25, 0.125], ["Mn", "4b", 0, 0.25, 0.625], ["Mn", "16f", 0.1206, 0.0479, 0.4031], ["Ta", "16f", 0.0776, 0.0562, 0.8703], ["O", "16f", 0.0371, 0.3971, 0.0187], ["O", "16f", 0.0491, 0.379, 0.4598], ["O", "16f", 0.0589, 0.4478, 0.7507], ["O", "16f", 0.1828, 0.4632, 0.2421]]}}, "measured": ["Measured at 100 K: a = 11.213 Å and c = 9.772 Å (Rickert et al., Inorganic Chemistry, 2015; COD 4343261). The relaxed volume is 1.7% larger. In the measured cell, the relaxed fractional coordinates put every atom within 0.08 Å of its measured place."], "notes_on_the_results": {"notes": ["Relaxed Mn₃Ta₂O₈: space group I4_1/a, 52 atoms in the primitive cell, 12.01 Å³ per atom, 6.96 g/cm³", "Neighbours: Mn1 has 4 O at 2.00 Å [MnO₄ tetrahedron, angles 106 to 117°]. Mn2 has 8 O (4 at 2.21 and 4 at 2.65 Å). Mn3 has 7 O at 2.01 to 2.77 Å. Ta has 6 O at 1.93 to 2.13 Å [TaO₆ octahedron, uneven bonds, angles 74 to 107°]. O1 has 2 Mn at 2.00 and 2.59 Å and 2 Ta at 2.02 and 2.13 Å. O2 has 1 Ta at 1.93 Å and 3 Mn (1 at 2.14, 1 at 2.21 and 1 at 2.37 Å). O3 has 1 Ta at 1.94 Å and 3 Mn (1 at 2.01, 1 at 2.06 and 1 at 2.65 Å). O4 has 2 Ta at 1.93 and 2.02 Å (149° apart) and 2 Mn at 2.55 and 2.77 Å. The shortest Ta–Ta distance is 3.31 Å, Mn–Ta 3.31 Å and Mn–Mn 3.34 Å.", "Formation energy: −2.684 eV per atom, from Mn's fitted energy, bcc Ta (space group Im-3m) and O₂'s fitted energy.", "Magnetism: antiferromagnetic, with no net moment. Spins are opposed in all of the Mn3–Mn3 pairs at 3.34 Å and in all of the Mn2–Mn3 pairs at 3.42 Å. The moments within atomic spheres, whose radii are about 0.4 of each atom's shortest bond and so grow with it, are Mn1 ±3.96, Mn2 ±4.30, Mn3 ±4.07, O1 ±0.04 μB.", "This is the lowest state found from 63 collinear starts. On the structure relaxed from parallel spins, rougher runs with fewer k-points give the states these energies in meV per Mn, by the share of pairs that are opposed: this order (all of Mn3–Mn3 at 3.34 Å, none of Mn1–Mn3 at 3.84 Å and all of Mn1–Mn2 at 4.91 Å), −20; all of Mn3–Mn3 at 3.34 Å, all of Mn1–Mn3 at 3.84 Å and none of Mn1–Mn2 at 4.91 Å, −19.6; 2/3 of Mn3–Mn3 at 3.34 Å, half of Mn1–Mn3 at 3.84 Å and all of Mn1–Mn2 at 4.91 Å, −19.5; parallel, 0. With the full k-points, and relaxed only where that promised a gain, this state lies 20 meV per Mn below parallel spins. Relaxing this order promised next to no gain, so its structure is the one to which the parallel start relaxed. The list leaves out further states, from −19.4 up.", "Occupations of the d shells' natural orbitals, out of 1 for each spin, with U = 1.7 eV on Mn: Mn1, majority 1.00, 0.99, 0.98 × 2, 0.97 and minority 0.09, 0.08 × 2, 0.04 × 2; Mn2, majority 1.00 × 3, 0.99 × 2 and minority 0.06 × 2, 0.05, 0.03, 0.02; Mn3, majority 1.00 × 2, 0.99 × 2, 0.97 and minority 0.10, 0.06, 0.04 × 2, 0.03.", "Band gap (r²SCAN+U): 2.91 eV, indirect, from the zone-boundary point k = (0.5, 0.5, 0.5) to Γ. The least direct gap is 2.93 eV, at the zone-boundary point k = (0.5, 0.5, 0). Here k is in the reciprocal axes of the conventional cell.", "Band gap in r²SCAN+U, with spin–orbit coupling: 2.88 eV, against 2.91 eV without it.", "Spin moments in μB with the coupling (and without it, on the same k-mesh), given without their signs, and started from the ground state's own along c: Mn 3.96 to 4.30 (3.96 to 4.30). Orbital moments aren't counted.", "In r²SCAN+U the coupling raises the formation energy by 0.002 eV per atom, to −2.682."]}, "run_times": {"this_calculation": ["The learned potential PET-OMat, first guess at the structure, which DFT may not use (52 atoms): 11 s on 4 vCPUs (Intel Xeon).", "r²SCAN+U single point, 59 runs (spin-polarised): from 19 s (52 atoms, 16 k-points, light settings) to 3.1 min (52 atoms, 4×4×4 k-mesh) on 4 vCPUs, summing to 78 min.", "r²SCAN+U single point, 10 runs (52 atoms, 16 k-points, spin-polarised): from 10 s to 31 s (both of those: light settings) on 16 vCPUs (AMD EPYC), summing to 2.7 min.", "r²SCAN+U relaxation (52 atoms, 3×3×3 k-mesh, spin-polarised, 7 steps): 80 s on 4 vCPUs (AMD EPYC 9R45).", "r²SCAN+U single point with band energies, 2 runs (52 atoms, 4×4×4 k-mesh, bands at 27 k-points, spin-polarised): 82 to 83 s each on 16 vCPUs (AMD EPYC).", "r²SCAN+U+SOC single point with band energies (52 atoms, 16 k-points, bands at 9 k-points): 9.2 min on 16 vCPUs (AMD EPYC).", "Together these used 9.2 vCPU-hours."]}}